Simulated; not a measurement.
{"material": "amorphous Sn₄₅Zn₃₄In₂₁ oxide", "family": "amorphous oxide semiconductors", "design": {"base": "Sn", "second": "Zn", "second_percent": 34, "third": "In", "third_percent": 21, "fourth": null, "fourth_percent": 0}, "nominal_atomic_percent": {"In": 8.22, "O": 60.86, "Sn": 17.61, "Zn": 13.31}, "method": "The learned potential PET-MAD-S 1.6 cooled 6 melts of about 98 atoms (starting temperature 3400 to 3700 K) at 76 to 240 K/ps, with its pressure corrected to DFT's, to 45% of their starting temperature, and then to 300 K in a few ps. r²SCAN+rVV10 then relaxed each glass's atoms and volume at 0 K. Springs kept the hot anions from pairing. So fast a quench leaves more disorder than a real glass has, and the composition may really crystallise or unmix. VASP then calculated the cells in r²SCAN+rVV10 at one k-point, without spin. A cell counts as relaxed if no force is over 0.15 eV/Å. A learned potential proposes how the ions follow a strain or a field, and directions in which it slides are pinned. That can leave one cell's modulus a fifth too high. The moduli are Voigt's averages, an upper bound. Neighbours are counted within 1.32 times the cation's usual distance to its three nearest anions, and their means are over the cations. The mean bond length averages each kind of bond's median. The formation energy is from the elements' crystals and molecules, whose runs had their own cutoff and k-meshes, with no correction. The electrons' responses are plain r²SCAN's. ε∞ is from our DFT code, by perturbation theory on a 3×3×3 mesh, with the cells as VASP had relaxed them. The ions' part of κ is VASP's, with Born charges from a finite field at one k-point. The spectrum is VASP's, of independent electrons on a 3×3×3 mesh, with the empty bands raised by HSE06's shift. Tauc's line is fitted where α is 30,000 to 200,000 per cm, and no gap is given where it ends well below the cells' lowest transitions. The index is at 633 nm, from our DFT code's ε∞, with that spectrum's dispersion.", "check_against_measurements": {"summary": "Against measurements on dense films and bulk glasses of oxides and oxynitrides, this method's mean error, and its root-mean-square error in a change, were: density 1% low and 5% (45 cases); Young's modulus 18% low and 21% (29 cases); index 1% high and 3% (34 cases); dielectric constant κ 3% low and 37% (76 cases); Tauc gap 13% low and 23% (31 cases, and 1 with no value). Over amorphous materials of all sorts, they were 1% high and 2% for 50 bond lengths, and 1% high and 13% for 53 coordination numbers. No formation energy or thermal conductivity was compared. Those cases had ε∞ from VASP's finite field at one k-point, so the index and κ with our DFT code's ε∞ haven't been compared with measurements.", "properties": {"density": {"bar": "met", "least_change_taken_as_resolved": "12%"}, "Young's modulus": {"bar": "missed, with an error in a change of 21% (23% among films), against a bar of 11% and 64% for predicting no change", "least_change_taken_as_resolved": "26%"}, "refractive index": {"bar": "missed, with an error in a change of 4.1% among films, against a bar of 3.5% and 19% for predicting no change", "least_change_taken_as_resolved": "7%"}, "dielectric constant κ": {"bar": "missed, with an error in a change of 37% (45% among films), against a bar of 15% and 90% for predicting no change", "least_change_taken_as_resolved": "57%"}, "mean bond length": {"bar": "missed, with an error in a change of 2.7% among films, against a bar of 2% and 22% for predicting no change", "least_change_taken_as_resolved": "4%"}, "mean coordination number": {"bar": "missed, with an error in a change of 13% (15% among films), against a bar of 10% and 69% for predicting no change", "least_change_taken_as_resolved": "17%"}}}, "density_g_per_cm3": {"mean": 6.395, "standard_error": 0.043, "cells": 6}, "youngs_modulus_gpa": {"mean": 111.933, "standard_error": 5.62, "cells": 6}, "refractive_index": {"mean": 2.145, "standard_error": 0.013, "cells": 4}, "static_dielectric_constant": {"mean": 16.54, "standard_error": 1.079, "cells": 4}, "mean_coordination": {"mean": 5.284, "standard_error": 0.046, "cells": 6}, "mean_bond_length_angstrom": {"mean": 2.066, "standard_error": 0.005, "cells": 6}, "formation_energy_ev_per_atom": {"mean": -1.721, "standard_error": 0.008, "cells": 6}, "reuss_lower_bound_on_youngs_modulus_gpa": 98.275, "neighbours": {"In": {"O": {"number": 5.438, "median_distance_angstrom": 2.15}}, "O": {"In": {"number": 0.733, "median_distance_angstrom": 2.15}, "Sn": {"number": 1.674, "median_distance_angstrom": 2.065}, "Zn": {"number": 0.992, "median_distance_angstrom": 2.007}}, "Sn": {"O": {"number": 5.786, "median_distance_angstrom": 2.065}}, "Zn": {"O": {"number": 4.526, "median_distance_angstrom": 2.007}}}, "notes_on_the_results": {"remarks": ["1 of the 6 melts showed Bragg peaks at first, and ended amorphous only when cooled again, faster.", "HSE06's highest filled and lowest empty levels at Γ, which may be a defect's, lie 2.23, 1.89, 2.02, 2.39 eV apart in the cells. It puts the six levels on each side of the gap 1.18 eV further apart, on average, than r²SCAN does.", "No Tauc gap is given, since the fitted line ends below the cells' lowest transitions.", "The cells' own indices are 2.166, 2.140, 2.163, 2.109, and those cells' mean density is 6.437 g/cm³."]}, "run_times": ["r²SCAN response to a field in our DFT code, 4 runs (97 to 100 atoms): 27 to 34 s each on one H100."]}